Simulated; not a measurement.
{"formula": "Mg14MnBi", "space_group": "P-6m2", "property": "electric field gradients and quadrupole couplings", "method": {"name": "r²SCAN", "program": "dft", "known_error": "In our tests on 74 crystals, none a known magnet or with a U, 83 quadrupole couplings lay typically 10% from the measured ones, but small ones can be far off, and in four salts with nearly degenerate d orbitals Fe's Mössbauer splittings were mostly 1.6 to 3 times too large."}, "notes": ["Spin–orbit coupling is left out, which can move the gradients at and beside Bi. In our tests it moved some heavy elements' by next to nothing, and Bi's in Bi₂Se₃ by over half.", "The gradients are those of the magnetic state, whose order, uneven filling of the orbitals or slight distortion can give a site a gradient or an asymmetry that the structure's symmetry forbids.", "The remaining notes are on the crystal's structure and ground state.", "r²SCAN can give a metal moments that are too large, or that the real one lacks, and can choose the wrong order."], "caution": "Some of these results are doubtful; see the notes after them.", "structure": {"cell": {"a": 6.343, "c": 10.293}, "sites": [["Mg", "2g", 0, 0, 0.2491], ["Mg", "3j", 0.8336, 0.1664, 0], ["Mg", "3k", 0.8335, 0.1665, 0.5], ["Mg", "6n", 0.4995, 0.5005, 0.2406], ["Mn", "1c", "1/3", "2/3", 0], ["Bi", "1d", "1/3", "2/3", 0.5]], "relaxed_in": "r²SCAN", "starting_structure": "a calculated one from the Alexandria database"}, "values": {"sites": null}, "ground_state": {"method": "r²SCAN", "program": "dft", "energy_above_hull_meV_per_atom": 57, "magnetic_order": "antiferromagnetic"}, "notes_on_the_results": {"notes": ["The gradients are for atoms at rest. Vzz is the tensor's principal value of largest size, in 10²¹ V/m², and η its asymmetry. C_Q is the size of eQVzz/h, for ²⁰⁹Bi, which has spin 9/2 and Q = −422 mb (arXiv:2503.19488). A site's number counts its element's sites in the structure's order. None is given as a value, since a gradient at Bi didn't settle.", "The gradient at Bi didn't settle, since its Vzz of about +8.02 changes by 4.12 on a coarser mesh of k-points.", "Vzz at other sites: Mg1 +0.02, Mg2 −0.44, Mg3 +0.83, Mg4 +0.53, Mn −0.95. Vzz at Mn is unsure, since it changes much with the k-points.", "At another element's site that isn't called unsure, a coarser mesh of k-points may change the gradient by up to a quarter, or by 0.04 × 10²¹ V/m² where it is small."]}, "run_times": {"this_property": ["r²SCAN single point with electric field gradients, 2 runs (32 atoms, spin-polarised, 800 eV cutoff): 88 s (98 k-points) and 1.9 min (192 k-points) on 16 vCPUs (AMD EPYC)."]}}